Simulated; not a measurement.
{"formula": "FeV3O8", "space_group": "Cm", "property": "surface energy and band edges", "of": {"face": "(2 0 -1)", "terminations": ["O, with O at 0.09 Å and O at 0.96 Å beneath it as cut", "O, with Fe at 0.10 Å beneath it as cut"]}, "method": {"name": "r²SCAN+U (U = 2.5 eV on Fe and 1 eV on V) on a slab", "program": "dft"}, "notes": ["The cut breaks 7.2 Fe–O (1.95 to 1.99 Å) and 7.2 V–O (1.99 to 2.07 Å) bonds per nm², for the two new faces together.", "The slab's two sides differ, so its energy and stress are their means, and any pair of numbers is in the order of the terminations.", "With a U, the d or f electrons at a face may have several states, and no other was sought.", "The slab is bare and stoichiometric. A learned potential (PET-OMat) chose its cut.", "The remaining notes are on the crystal's structure and ground state.", "In our tests on oxides, the gap in r²SCAN with a U missed measured ones by 0.5 eV on average, and was about as often too wide as too narrow.", "r²SCAN+U can choose the wrong magnetic order, or give one to a crystal that really has none."], "caution": "Some of these results are doubtful; see the notes after them.", "values": {"mean_surface_energy_J_per_m2": null, "ionisation_energy_eV": null, "electron_affinity_eV": null}, "structure": {"cell": {"a": 11.943, "b": 3.742, "c": 6.453, "beta": 106.49}, "sites": [["Fe", "2a", 0, 0, 0], ["V", "2a", 0.1088, 0, 0.5807], ["V", "2a", 0.303, 0, 0.0138], ["V", "2a", 0.4109, 0, 0.5895], ["O", "2a", 0.0773, 0, 0.3173], ["O", "2a", 0.1552, 0, 0.9489], ["O", "2a", 0.2607, 0, 0.6668], ["O", "2a", 0.3491, 0, 0.3227], ["O", "2a", 0.4611, 0, 0.9414], ["O", "2a", 0.5773, 0, 0.6117], ["O", "2a", 0.8397, 0, 0.0186], ["O", "2a", 0.9522, 0, 0.6481]], "relaxed_in": "r²SCAN+U (U = 2.5 eV on Fe and 1 eV on V)", "starting_structure": "a calculated one from the Alexandria database", "slab": {"atoms": 120, "thickness_A": 24.8, "surface_cell": {"a": 7.49, "b": 7.68, "gamma": 104.1}}}, "ground_state": {"method": "r²SCAN+U", "program": "dft", "energy_above_hull_meV_per_atom": 25, "magnetic_order": "antiferromagnetic"}, "notes_on_the_results": {"notes": ["Those differ slightly, which adds to the error of any difference between the runs, and can by itself fail a check.", "As cut, the slab seems to have an electric field inside, from a polar cut or from charge that passes between its sides, and it wasn't relaxed. Another termination of this face needn't have one. Such a field tilts a slab's levels, and makes its energy depend on its thickness. Its electrons may also have filled other orbitals than the crystal's, which can itself give a field. So its figures are unreliable, and none is given as a value.", "The remaining notes are on the crystal's structure and ground state.", "Another structure of this formula, one from Alexandria in space group P-1, lies 6 meV per atom below the crystal.", "In its magnetic order, a distortion shifts atoms by up to 0.01 Å, which is averaged out in the structure that is given."], "on_the_method": {"known_error": "None applies, since it gives no value."}}, "run_times": {"this_property": ["The learned potential PET-OMat, first guess at the structure, which DFT may not use (24 atoms): 7 s on 4 vCPUs (AMD EPYC).", "The learned potential PET-OMat, screening and relaxations of candidate slabs, 6 runs: from 9 s (at most 96 atoms) to 7.8 min (at most 96 atoms, 11 faces) on 16 vCPUs, summing to 20 min.", "r²SCAN+U single point, 10 runs (spin-polarised): from 21 s (24 atoms, 96 k-points) to 16 min (120 atoms, 16 k-points, cell with vacuum) on 16 vCPUs, summing to 43 min.", "r²SCAN+U relaxation in a fixed cell, 5 runs (spin-polarised): from 1.7 min (24 atoms, 96 k-points, 6 steps) to 37 min (216 atoms, 4 k-points, cell with vacuum, 16 steps) on 16 vCPUs (Intel Xeon), summing to 57 min.", "r²SCAN+U single point with band energies, 3 runs (spin-polarised): from 9 s (24 atoms, 36 k-points, bands at 1 k-point) to 14 min (216 atoms, 9 k-points, bands at 14 k-points, cell with vacuum) on 16 vCPUs, summing to 14 min.", "r²SCAN+U single point, with its SCF unconverged (120 atoms, 16 k-points, spin-polarised, cell with vacuum): 2.0 h on 32 vCPUs (Intel Xeon).", "r²SCAN+U single point (120 atoms, 16 k-points, spin-polarised, cell with vacuum): 7.1 h on 32 vCPUs (Intel Xeon).", "HSE06 single point with band energies (24 atoms, 36 k-points, bands at 5 k-points, spin-polarised): 2.3 min on 16 vCPUs (Intel Xeon).", "Together these used 328 vCPU-hours.", "These runs were for 5 cuts of its faces together."]}}